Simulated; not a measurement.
{"formula": "AgAsO2", "space_group": "C2", "property": "Pockels effect", "method": {"name": "r²SCAN perturbation theory for χ⁽²⁾, the Raman tensors, the Born charges and the vibrations at Γ, in a clamped cell at 0 K and at low optical frequency", "program": "The DFT code, with our own scripts for combining those by Veithen, Gonze and Ghosez's formula", "known_error": "In our tests on ten bulk crystals with gaps over 1.5 eV in r²SCAN, a main entry was typically 16% from the measured one and 0.6 to 1.3 times it, but three or four times off against films of AlN and GaN, and other entries were rougher."}, "notes": ["r is in Voigt's notation, with x along a, y along b and z normal to both. Symmetry gives the entries that aren't listed, and all change sign in the inverted crystal.", "Each largest value is over all polarisations of the light and directions of the field. The field's sense, which isn't given, is the one that makes r positive, and its parts' signs follow that.", "A field E changes the refractive index n by −n³rE/2.", "The electrons' and the ions' parts are given for the six largest entries only.", "The remaining notes are on the crystal's structure and ground state.", "r²SCAN puts Cu's and Ag's filled d levels too high, so such a compound's gap is typically 0.8 to 1.5 eV too narrow, and can close."], "structure": {"cell": {"a": 9.373, "b": 4.515, "c": 6.743, "beta": 110.75}, "sites": [["Ag", "4c", 0.1142, 0, 0.3272], ["As", "4c", 0.1657, 0.9406, 0.8324], ["O", "4c", 0.2131, 0.5579, 0.9033], ["O", "4c", 0.2255, 0.4964, 0.3197]], "relaxed_in": "r²SCAN", "starting_structure": "a calculated one from the Materials Project"}, "values": {"largest_r_pm_per_V": 1.13, "largest_n3r_pm_per_V": 9.46, "largest_n3r_over_the_permittivity_along_the_field_pm_per_V": 0.87, "of_the_largest_r": {"light_polarised": "at θ = 66° from z and φ = 180° from x", "field": "along b", "electrons_part_pm_per_V": -0.31, "ions_part_pm_per_V": 1.43, "clamped_permittivity_along_the_field": 10.8, "vibrations_that_give_most": [{"frequency_cm-1": 52, "part_pm_per_V": 1.34, "kinetic_energy": "79% on Ag and 16% on As"}, {"frequency_cm-1": 597, "part_pm_per_V": 0.32, "kinetic_energy": "93% on O"}, {"frequency_cm-1": 449, "part_pm_per_V": -0.28, "kinetic_energy": "66% on O and 34% on As"}]}, "r_pm_per_V": {"r12": 0.86, "r52": -0.61, "r43": -0.6, "r22": -0.55, "r61": 0.33, "r63": -0.27, "r32": -0.25, "r41": 0.12}, "electrons_parts_pm_per_V": {"r12": -0.5, "r52": -0.23, "r43": -0.4, "r22": -0.32, "r61": -0.55, "r63": -0.26}, "ions_parts_pm_per_V": {"r12": 1.36, "r52": -0.38, "r43": -0.2, "r22": -0.22, "r61": 0.89, "r63": -0.01}, "refractive_indices_for_light_polarised": {"along b": 1.948, "at θ = 41° from z and φ = 180° from x": 2.025, "at θ = 49° from z and φ = 0° from x": 2.063}}, "ground_state": {"method": "r²SCAN", "program": "dft", "energy_above_hull_meV_per_atom": 53, "magnetic_order": "none"}, "notes_on_the_results": {"notes": ["The electrons' response keeps r²SCAN's own gap, which is about 2.8 eV on its k-mesh, though a mesh can miss the band edges. The cell is clamped, as above its acoustic resonances, so the part that a piezoelectric strain adds is left out.", "An assumed error of 0.06 eV/Å² in the force constants could change the largest r by about 0.12 pm/V.", "The product n³r is largest for about the same light and field as r.", "The ratio of n³r to the clamped permittivity along the field is largest for about the same light and field as r."]}, "run_times": {"this_property": ["r²SCAN DFPT Raman tensors and χ⁽²⁾ with their ground state (8 atoms, 100 k-points, further k-points of its own for the field's response): 50 s on 16 vCPUs (AMD EPYC).", "r²SCAN DFPT Γ-point phonons, permittivity and Born charges with their ground state (8 atoms, 120 k-points, further k-points of its own for the field's response): 57 s on 4 vCPUs (Intel Xeon 6975P-C).", "Together these used 17 vCPU-minutes."]}}